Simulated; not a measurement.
{"molecule": "MgCl(SMe)", "what": "The cross section and rate for the ionisation of chloro(methanethiolato)magnesium by electrons, with its polarisability, in the gas", "formula": "CH3ClMgS", "ligands": {"SMe": "methanethiolato"}, "about": "Each species is calculated as one molecule in vacuum, in its lowest form found. Molecules are chosen to fill series, and some have never been made.", "series": ["The ions of MCl(SMe), in the gas", "The ions of Mg(SMe)X, in the gas", "The ions of MgClX, in the gas", "The ions of MgCl₂₋ₙ(SMe)ₙ, in the gas"], "method": {"structure": "The lowest form found of the neutral, a singlet, from starts that the learned potential OrbMol-v2 proposed. It was relaxed in ωB97X-D3(BJ), in PySCF.", "cross_section": "The binary-encounter-Bethe (BEB) model of Kim and Rudd (Phys. Rev. A 50, 3954), a formula with no fitted constant, on the binding and kinetic energies of Hartree–Fock orbitals from PySCF 2.15.1. Those are in def2-TZVP. The level with the largest share (96%) of the orbital that ωB97X-D3(BJ)'s ion lacks is moved to ωB97M-V's vertical ionisation energy, as is any that lies above that, and the others keep Hartree–Fock's energies, which are often too deep. The rates depend strongly on those levels, so they're rougher than the peak. It's the total over all the ions that a collision gives, but leaves out excitation followed by autoionisation. Orbitals of like energies are listed together. Atoms beyond Ne have that basis uncontracted, and SBKJC core potentials, after Huo and Kim (Chem. Phys. Lett. 319, 576). Ionisation from those cores is left out.", "on_G₀W₀'s_levels": "The same sum, on ωB97X-D3(BJ)'s orbitals in that basis, with their binding energies from PySCF's G₀W₀ (density-fitted, by analytic continuation), and with no level moved. Each estimates a band of the photoelectron spectrum, without spin–orbit coupling, though beyond about 20 eV a real band often breaks up into satellites. Levels that DFT puts deeper than 40 eV only keep DFT's energies, and are marked so. A level's make-up is Löwdin's, in the free atoms' orbitals.", "dipole_and_polarisability": "ωB97M-V without its VV10 term, in PySCF, with all electrons in x2c-TZVPPall and diffuse functions. The polarisability is the electronic part alone, from the dipole in small static fields."}, "checks_against_measurements": ["On 13 measured peak cross sections of main-group molecules (etchants, CO2 and halides of Si, Ga, Ge and Sn), BEB on Hartree–Fock's levels is off by a mean of 1.54 Å² (20.6%), and it misses the limits that were set beforehand (20% in values, 50% in their differences, and 85% of those with the right sign). Its mean signed error is -9.8%, and its largest is 3.71 Å². Its differences between related molecules are 38% off, and 10 of the 11 that are clearly not zero have the right sign. On those 13, BEB on G₀W₀'s levels is off by 22.7%, and misses the limits too. On 7 more (alcohols, oxides of nitrogen and C2H2), which are too few to judge, the two are off by 12.5% and 20.6%, or 16.1% and 19.5% with a rough value for SiMe4.", "The rates, and the cross sections away from the peak, aren't checked.", "On 240 measured photoelectron bands up to 20 eV, of 50 small closed-shell molecules with no metal (matched in order), G₀W₀ is off by a mean of 0.24 eV (1.6%) and at most 1.0 eV, which passes the limit of 3% that was set beforehand. On 58 measured first bands of closed shells, many with heavy atoms, G₀W₀ is off by a mean of 0.15 eV (1.3%) and at most 0.5 eV, which passes the limit of 3% that was set beforehand. Radicals' aren't checked.", "On 16 measured polarisabilities (of hydrides, halides, three metallocenes and OsO4), ωB97M-V is off by a mean of 0.31 Å³ (3.6%), which passes the limit of 6% that was set beforehand, as do its trends. It had no case like this one, so this counts as unchecked."], "vertical_ionisation_energy_eV": {"ωB97M-V": 9.06, "PBE0-D3(BJ)": 8.98, "r²SCAN-D4": 8.91, "B2GP-PLYP-D3(BJ)": 9.01, "CCSD(T)": 9.11}, "Hartree–Fock_orbitals_[binding_eV,kinetic_eV,electrons]": [[9.4, 18.5, 2, "moved to the ionisation energy"], [10.4, 19.0, 2], [12.1, 21.6, 4], [13.1, 23.2, 2], [13.4, 21.6, 2], [16.1, 24.9, 4], [22.7, 21.0, 2], [27.7, 25.1, 2], [28.4, 14.3, 2], [306.4, 436.0, 2]], "BEB_cross_section_Å²": {"10 eV": 0.214, "12 eV": 0.926, "15 eV": 2.84, "20 eV": 5.97, "30 eV": 9.79, "50 eV": 12.4, "70 eV": 12.6, "100 eV": 11.8, "200 eV": 8.85, "500 eV": 4.97, "1000 eV": 2.95}, "its_peak": {"eV": 62, "Å²": 12.7}, "BEB_rate_coefficient_for_Maxwellian_electrons_m³_per_s": {"kT = 2 eV": {"value": 5.1e-16, "with_the_methods'_highest_and_lowest_ionisation_energies": [5e-16, 5.4e-16]}, "kT = 3 eV": {"value": 3.7e-15, "with_the_methods'_highest_and_lowest_ionisation_energies": [3.7e-15, 3.9e-15]}, "kT = 5 eV": {"value": 2.2e-14, "with_the_methods'_highest_and_lowest_ionisation_energies": [2.2e-14, 2.2e-14]}, "kT = 10 eV": {"value": 1e-13, "with_the_methods'_highest_and_lowest_ionisation_energies": [1e-13, 1e-13]}}, "on_G₀W₀'s_levels": {"G₀W₀_levels_[binding_eV,kinetic_eV,electrons,make-up]": [[9.2, 18.9, 2, "92% S 3p"], [10.1, 19.5, 2, "80% S 3p"], [11.6, 21.7, 4, "99% Cl 3p"], [12.6, 22.2, 2, "69% Cl 3p"], [12.9, 23.1, 2, "36% S 3p, 26% C 2p"], [15.1, 25.1, 4, "57% C 2p, 32% H 1s"], [19.9, 22.2, 2, "47% S 3s"], [24.0, 24.9, 2, "38% C 2s, 30% S 3s"], [24.1, 14.4, 2, "94% Cl 3s"], [280.4, 435.6, 2, "99% C 1s", "DFT's"]], "BEB_cross_section_Å²": {"10 eV": 0.177, "12 eV": 1.03, "15 eV": 3.15, "20 eV": 6.54, "30 eV": 10.7, "50 eV": 13.4, "70 eV": 13.6, "100 eV": 12.7, "200 eV": 9.44, "500 eV": 5.28, "1000 eV": 3.13}, "its_peak": {"eV": 61, "Å²": 13.7}, "BEB_rate_coefficient_for_Maxwellian_electrons_m³_per_s": {"kT = 2 eV": 5.5e-16, "kT = 3 eV": 4.1e-15, "kT = 5 eV": 2.4e-14, "kT = 10 eV": 1.1e-13}, "agreement": "Its first level, at 9.18 eV, is 1% above ωB97M-V's vertical ionisation energy. Its peak is 8% above that on Hartree–Fock's levels, and its rate at kT = 3 eV is 10% above theirs."}, "in_ωB97M-V": {"dipole_moment_D": 1.6, "mean_polarisability_Å³": 10.9}, "atoms_in_ωB97X-D3(BJ)_Å": "Mg 0.000 0.000 0.000; Cl -0.516 1.188 -1.751; C 1.971 -0.261 2.503; S 0.565 -1.215 1.824; H 1.678 0.751 2.781; H 2.809 -0.222 1.806; H 2.303 -0.778 3.403", "run_times": ["ωB97X-D3(BJ) relaxations of a neutral species, with its vibrations, and its single points in four functionals and with spin–orbit coupling, and its ions at that structure, its Hartree–Fock orbitals and its dipole in small fields, in PySCF (7 atoms): 282 s on 4 vCPUs (AMD EPYC).", "ωB97X-D3(BJ) single points of a neutral and its cation, with the neutral's Hartree–Fock orbitals and G0W0 levels, in PySCF (7 atoms): 46 s on 4 vCPUs (Intel Xeon)."]}